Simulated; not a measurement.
{"formula": "Sr3(BO3)2", "space_group": "Pnnm", "property": "dielectric response", "method": {"name": "r²SCAN perturbation theory, at 0 K", "program": "dft", "known_error": "In our tests against measurements, in r²SCAN, electronic permittivities of main-group and closed-shell compounds were typically 4% too high (65 crystals), and static ones under 20 were 4% off (85, mostly measured at room temperature)."}, "notes": ["The indices and the reflectance, at normal incidence, hold well below the gap and above the vibrations, and the polarisability is by Clausius and Mossotti's relation. A single permittivity is a mean over directions, and the single index and the reflectance follow from the mean electronic permittivity. The principal indices are listed lowest first, and the birefringence is their spread.", "Tensors have x along a and y in the plane of a and b, and a Born tensor is that of the atom at its site's listed position, with a row for each direction of the field. An element's sites are numbered in the structure's order.", "The listed frequencies are harmonic, at Γ and transverse, with each degenerate set given once. Stability away from Γ wasn't calculated.", "The remaining notes are on the crystal's structure and ground state.", "The gap in r²SCAN is typically 20 to 30% too narrow, by our tests."], "values": {"static_permittivity": 8.3, "electronic_permittivity": 2.82, "ionic_permittivity": 5.48, "refractive_index": 1.68, "principal_refractive_indices": [1.665, 1.683, 1.687], "birefringence": 0.022, "reflectance_below_the_gap": 0.064, "electronic_polarisability_Å3_per_formula_unit": 14.4, "static_permittivity_tensor": [[7.9, 0, 0], [0, 7.63, 0], [0, 0, 9.36]], "electronic_permittivity_tensor": [[2.85, 0, 0], [0, 2.77, 0], [0, 0, 2.83]], "born_charges_e": [{"site": "Sr1", "mean": 2.44, "tensor": [[2.66, 0.11, 0], [0.19, 2.79, 0], [0, 0, 1.88]]}, {"site": "Sr2", "mean": 2.43, "tensor": [[2.22, -0.01, 0], [0, 2.48, 0], [0, 0, 2.6]]}, {"site": "B", "mean": 1.98, "tensor": [[2.65, 0.62, 0], [0.59, 0.8, 0], [0, 0, 2.49]]}, {"site": "O1", "mean": -1.89, "tensor": [[-2.61, -0.26, 0], [-0.27, -1.63, 0], [0, 0, -1.45]]}, {"site": "O2", "mean": -1.87, "tensor": [[-1.8, 0.05, 0.35], [0.03, -1.52, -0.17], [0.31, -0.17, -2.29]]}], "infrared_active_frequencies_cm-1": [86, 97, 113, 116, 123, 174, 189, 199, 232, 235, 235, 249, 254, 297, 299, 346, 574, 592, 597, 731, 732, 889, 892, 1160, 1233, 1235], "permittivity_that_each_adds": [0.06, 0.07, 0.64, 0.0, 0.16, 0.22, 0.06, 1.0, 1.0, 0.34, 1.04, 0.2, 0.13, 0.03, 0.06, 0.01, 0.01, 0.0, 0.01, 0.08, 0.0, 0.0, 0.0, 0.17, 0.17, 0.01], "other_optical_frequencies_cm-1": [56, 84, 93, 121, 126, 147, 159, 175, 192, 193, 209, 213, 227, 235, 235, 266, 266, 266, 270, 283, 291, 292, 318, 556, 562, 564, 608, 617, 774, 776, 899, 903, 1145, 1166, 1225, 1243, 1256], "highest_polar_longitudinal_frequency_cm-1": 1342}, "structure": {"cell": {"a": 5.011, "b": 6.572, "c": 9.711}, "sites": [["Sr", "2a", 0, 0, 0], ["Sr", "4f", 0, 0.5, 0.188], ["B", "4g", 0.4686, 0.2622, 0], ["O", "4g", 0.265, 0.6856, 0], ["O", "8h", 0.167, 0.7261, 0.377]], "relaxed_in": "r²SCAN", "starting_structure": "a guess, made by putting other elements into another crystal's structure, and relaxing or resizing it with learned potentials"}, "ground_state": {"method": "r²SCAN", "program": "dft", "energy_above_hull_meV_per_atom": 59, "magnetic_order": "none"}, "notes_on_the_results": {"notes": ["Of the 5.48 that the ions add to the mean permittivity, 1.04 comes from the vibration at 235 cm⁻¹ (kinetic energy 50% O and 42% Sr), 1.00 from that at 199 cm⁻¹ (53% O and 42% Sr) and 1.00 from that at 232 cm⁻¹ (47% Sr and 44% O). The lowest vibration that adds 0.1 or more is at 113 cm⁻¹ (81% Sr and 16% O), and adds 0.64. The polar vibrations' mean frequency, weighted by what each adds and taken over inverse squares, is 188 cm⁻¹. That leaves out those under 97 cm⁻¹, which together add only 0.06.", "The lowest optical vibration's kinetic energy is 84% Sr and 15% O, and the highest one's 72% B and 28% O.", "The structure's symmetry forbids piezoelectricity.", "The remaining notes are on the crystal's structure and ground state.", "The crystal lies 59 meV per atom above another structure of this formula, a measured one (COD 1100067) in space group R-3c."]}, "run_times": {"this_property": ["r²SCAN DFPT Γ-point phonons, permittivity and Born charges with their ground state (22 atoms, 36 k-points, further k-points of its own for the field's response): 46 s on 16 vCPUs (Intel Xeon)."]}}